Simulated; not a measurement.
{"formula": "CuBS1.25Se0.75", "space_group": "I-42d", "property": "random alloy", "of": {"alloy": "CuB(S1-xSex)2", "x": 0.375}, "method": {"name": "r²SCAN on a special quasirandom cell of 128 atoms, at 0 K and without the entropy of mixing; the gap is HSE06's without spin–orbit coupling, self-consistent on one k-point, plus what a dense mesh adds in the end members, and with degenerate band edges averaged", "program": "The DFT code, and icet 4.0 for the arrangement", "known_error": "In our tests on 14 alloys of tetrahedral semiconductors, the gap (with spin–orbit coupling, where that was calculated) was on average 0.2 eV narrower than the measured one (mostly at low temperature); outside the nitrides the bowing was on average 0.1 eV off, and usually too small; and six alloys' interaction parameters lay on average 0.03 eV from those fitted to phase diagrams, usually above."}, "notes": ["A point with no name holds a band edge of an end member, and in the alloy may lie on a valley's slope.", "The distances are means over each shared site's 2 nearest atoms.", "Coordinates of k are in the reciprocal axes of the conventional cell."], "structure": {"cell": {"a": 5.103, "c": 9.262}, "sites": [["Cu", "4a", 0, 0, 0], ["B", "4b", 0, 0, 0.5], [{"S": 0.625, "Se": 0.375}, "8d", 0.3007, 0.25, 0.125]], "relaxed_in": "r²SCAN", "starting_structure": "one between the relaxed CuBS2 and CuBSe2, both begun in the structure of CuBS2, which is a calculated one from the Materials Project"}, "values": {"band_gap_eV": 2.5, "band_gap_with_spin_orbit_eV": 2.49, "gap_type": "direct", "valence_top_at": "Γ", "conduction_bottom_at": "Γ", "gaps_to_the_conduction_edge_at_other_points_eV": {"near k = (0.23, 0, 1)": 2.81, "near k = (0.63, 0, 0)": 2.94}, "bowing_at_this_x_eV": 0.51, "end_members_gaps_in_this_structure_eV": {"CuBS2": 2.76, "CuBSe2": 2.39}, "mixing_energy_meV_per_atom": 12.3, "interaction_parameter_eV_per_shared_site": 0.105, "formation_energy_eV_per_atom": -0.336, "density_g_per_cm3": 4.78, "volume_Å3_per_atom": 15.08, "volume_above_vegards_law_percent": 0.0, "mean_nearest_neighbour_distances_Å": {"B–S": 1.96, "B–Se": 2.08}}, "ground_state": {"method": "r²SCAN", "program": "dft", "energy_above_hull_meV_per_atom": 33}, "notes_on_the_results": {"notes": ["Among measured and predicted phases the hull is of CuBS2 (I-42d), Cu3BSe4 (I-42m) and BS (C2/m), and lies 21 meV per atom below the end members in this structure, from which the mixing energy is taken.", "The structure is the supercell's average, in CuBS2's symmetry, and the atoms lie up to 0.22 Å from its sites. A learned potential took the relaxation's first steps, and DFT finished it.", "The formation energy is relative to fcc Cu, α-rhombohedral B, orthorhombic S₈ and trigonal Se."]}, "run_times": {"this_property": ["r²SCAN single point, 2 runs (8 atoms): 6 s (75 k-points, spin-polarised) and 7 s (400 k-points) on 4 vCPUs (AMD EPYC).", "r²SCAN relaxation (8 atoms, 75 k-points, 5 steps): 6 s on 4 vCPUs (AMD EPYC).", "r²SCAN single point with band energies, 2 runs (8 atoms, 75 k-points): 5 s (bands at 3 k-points) and 8 s (bands at 61 k-points) on 4 vCPUs (AMD EPYC).", "The learned potential PET-MAD, first guess at the structure, which DFT may not use (8 atoms): 13 s on 4 vCPUs (AMD EPYC).", "r²SCAN single point, 4 runs (8 atoms): from 7 s (128 k-points) to 11 s (288 k-points) on 4 vCPUs (AMD EPYC), summing to 37 s.", "r²SCAN relaxation (8 atoms, 75 k-points, 5 steps): 10 s on 4 vCPUs (AMD EPYC).", "r²SCAN relaxation (128 atoms, 2×2×2 k-mesh, 4 steps): 2.0 min on 16 vCPUs (AMD EPYC).", "r²SCAN single point with band energies, 4 runs (8 atoms): from 5 s (16 k-points, bands at 4 k-points) to 10 s (75 k-points, bands at 61 k-points) on 4 vCPUs (AMD EPYC), summing to 30 s.", "r²SCAN single point with band energies (128 atoms, 1 k-point, bands at 9 k-points): 2.0 min on 16 vCPUs (AMD EPYC).", "The learned potential PET-MAD, relaxations of the shaken end members, with the choice of their supercell (128 atoms): 48 s on 4 vCPUs (AMD EPYC).", "HSE06 single point with band energies, 4 runs (8 atoms, bands at 4 k-points): from 11 s (16 k-points) to 21 s (75 k-points) on 16 vCPUs (AMD EPYC), summing to 63 s.", "icet and the learned potential PET-MAD, search for a special quasirandom structure, and its relaxation to start DFT from (128 atoms): 98 s on 4 vCPUs (AMD EPYC).", "r²SCAN+SOC single point with band energies, 2 runs (8 atoms, 16 k-points, bands at 4 k-points): 8 to 13 s each on 4 vCPUs (AMD EPYC).", "HSE06 single point with unfolded bands (128 atoms, 1 k-point, bands at 3 k-points): 36 min on 32 vCPUs (AMD EPYC).", "Together these used 21 vCPU-hours.", "Its runs, timed or not, include those on its pure end members."]}}